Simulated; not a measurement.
{"property": "migration barrier, by several methods", "host": "ZnSe", "host_structure": "zinc-blende", "defect": "interstitial As", "charge": -1, "unpaired_electrons": 0, "definition": "The highest point of the lowest path that was found on which the guest can travel without end in at least one direction, counted from the defect's lowest form (a form is a relaxed local minimum), at a fixed charge and spin. As for diffusion in equilibrium, the path needn't pass through that form, though a guest that starts there has to get out of it first. The guest may take a host atom's site while that atom stays beside it (within 3.3 Å for the lowest form, unless the path has a lower one, and about 4.7 Å on the way, or 0.3 Å more in the larger cell). It leaves out the energy to form the defect, and any trapping at others. That path is r²SCAN's, for travel in all three dimensions, to within about 0.05 eV. A rough first look in r²SCAN tried the charges +3, +1, 0 and −1. This one was taken as the lowest of those over part of the gap. It needn't be the stable one at a given Fermi level.", "in_every_method": "The structures are r²SCAN's, in fixed supercells on the host's r²SCAN lattice, and the other methods' values are at those. A method shares the doubts of those that it builds on. There is no zero-point, thermal or spin–orbit term, and the two functionals have no added dispersion term. The values are for supercells with no spin polarisation, and a state with opposite moments on two parts of the defect can be lower. A charged cell has a uniform background, and no correction, which would nearly cancel in a barrier.", "check_against_measurements": "Only the two functionals were set against measurements of anything like this defect. The search can miss a lower form or path, which no later method would mend, and a measured barrier can include trapping or be along a harder direction.", "methods": [{"method": "r²SCAN", "program": "dft", "how": "Plane-wave PAW DFT, on the host's r²SCAN lattice, with the supercell fixed and all atoms free. Forms were relaxed from many starts and joined by climbing-image elastic bands, in r²SCAN at 420 eV, in 64 sites with 2×2×2 k-points. The search then went on from its low forms and hops in 128 sites with one mean-value k-point. In all it took 101 relaxations and 56 bands in r²SCAN. r²SCAN's barrier is from single points on the deciding structures, at 520 eV with 2×2×2 k-points. Those runs were made earlier, and aren't among the times below.", "known_error": "It missed 10 loosely measured barriers of interstitials, most in nitrides, by 0.43 eV on average (at worst 1.15 too low).", "doubts": ["Some of these results are doubtful; see the notes after them."], "barrier_eV": 0.76, "notes_on_the_results": {"doubts": ["In r²SCAN, at the highest saddle, a mostly filled level lies 0.18 eV above the host's conduction edge, so with that method's gap the defect may not hold this charge there."]}}, {"method": "HSE06", "program": "dft", "how": "r²SCAN's value, plus the change from r²SCAN to HSE06 in self-consistent single points, in 64 sites at 520 eV with 2×2×2 k-points.", "known_error": "With its own structures it did about as well as r²SCAN on those.", "barrier_eV": 0.81}, {"method": "RPA+ on r²SCAN's orbitals", "program": "dft", "how": "r²SCAN's value, plus the change from r²SCAN to exact exchange with random-phase correlation and a local short-range correction, evaluated once on r²SCAN's orbitals. That is for the whole cell of 64 sites at 500 eV, without the cores' correlation, at the one k-point (½, ½, 0).", "known_error": "It wasn't checked on this sort of defect, and was no nearer than r²SCAN to other guests' measured barriers. Another k-point moved its change by up to 0.24 eV in a test with a small gap, and by 0.03 or less in four others.", "barrier_eV": 0.76, "each_run_with_its_scf": ["71.1 minutes on 32 vCPUs, with 26 GiB", "54.6 minutes on 32 vCPUs, with 26 GiB"]}, {"method": "RPA+ on HSE06's orbitals", "program": "dft", "how": "HSE06's value, plus the change from HSE06 to exact exchange with random-phase correlation and a local short-range correction, evaluated once on HSE06's orbitals. That is for the whole cell of 64 sites at 500 eV, without the cores' correlation, at the one k-point (½, ½, 0).", "known_error": "It wasn't checked on this sort of defect, and was no nearer than r²SCAN to other guests' measured barriers. Other k-points moved its change by up to 0.05 eV in five hops in Si and Ge.", "barrier_eV": 0.78, "each_run_with_its_scf": ["55.5 minutes on 32 vCPUs, with 33 GiB", "107.2 minutes on 32 vCPUs, with 33 GiB"]}, {"method": "CCSD(T) embedded in RPA+", "program": "dft", "how": "The value in RPA+ on HSE06's orbitals, plus the change when coupled cluster with singles, doubles and perturbative triples replaces it for 74 electrons on and around 1 As, 1 Se and 4 Zn, in the same cell and at the same k-point. It keeps about 8 to 11 virtual natural orbitals for each occupied one, with an MP2 correction for more. The rest of the crystal stays in RPA+.", "known_error": "It wasn't checked on this sort of defect, and was no nearer than r²SCAN to other guests' measured barriers. A larger region or more virtual orbitals moved it by up to 0.03 eV in five simple closed-shell hops.", "barrier_eV": 0.78, "each_run_with_its_scf_and_rpa": ["142.2 minutes on 60 vCPUs, with 52 GiB", "159.2 minutes on 60 vCPUs, with 52 GiB"]}], "warnings_in_those_runs": {"correlation_precision": "With these settings, the correlated method runs partly below double precision."}, "structures": {"about": "r²SCAN's places in the smaller cell, in Å, of the atoms near the change, at the minimum and then at the saddle, where like atoms are paired by nearness. The saddle needn't lie beside the minimum, so the arrows needn't show a single hop, and an atom's periodic image may be nearer to the guest than the place that is shown. A star marks CCSD(T)'s region.", "unit_cell_ang": [[5.666, 0.0, 0.0], [0.0, 5.666, 0.0], [0.0, 0.0, 5.666]], "supercell_ang": [[0.0, -11.332, 0.0], [-11.332, 0.0, 0.0], [0.0, 0.0, -11.332]], "atoms": ["As* 0.00 0.00 0.00 → -0.44 -0.53 0.46", "Se* -0.18 -1.63 -1.68 → 0.02 -0.99 -1.76", "Zn* -2.25 -2.32 -2.31 → -1.98 -2.12 -2.25", "Zn* -1.97 0.89 0.88 → -2.01 1.05 0.95", "Zn* 1.10 -1.86 1.02 → 1.12 -2.08 1.19", "Zn* 1.10 1.02 -1.87 → 1.15 1.01 -2.25", "Se -0.53 -3.71 -3.70 → -0.43 -3.57 -3.57", "Se 2.44 -0.48 -3.39 → 2.61 -0.53 -3.57", "Zn 0.90 -1.96 -4.68 → 1.03 -2.00 -4.81", "Zn 0.90 -4.69 -1.96 → 0.97 -4.76 -1.96", "Se -0.43 2.31 2.31 → -0.46 2.37 2.39"]}, "run_times": ["r²SCAN single point, in the DFT code, 2 runs (65 atoms): 34 s each on 16 vCPUs (AMD EPYC).", "HSE06 single point, in the DFT code, 2 runs (65 atoms): 201 to 216 s each on 16 vCPUs (AMD EPYC).", "RPA+ single point on r²SCAN's orbitals, in the DFT code, 2 runs (65 atoms): 3,276 to 4,270 s each on 32 vCPUs (Intel Xeon).", "RPA+ single point on HSE06's orbitals, in the DFT code, 2 runs (65 atoms): 3,332 to 6,432 s each on 32 vCPUs (Intel Xeon).", "CCSD(T) within RPA+ single point on HSE06's orbitals, in the DFT code, with no result, 2 runs (65 atoms): 5,016 to 5,332 s each on 32 vCPUs (Intel Xeon).", "CCSD(T) within RPA+ single point on HSE06's orbitals, in the DFT code, 2 runs (65 atoms): 8,530 to 9,552 s each on 60 vCPUs (Intel Xeon)."]}